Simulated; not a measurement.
{"formula": "PbCo2SbO6", "space_group": "R3", "property": "Mössbauer parameters", "of": {"nucleus": "121Sb"}, "method": {"name": "r²SCAN", "program": "dft", "known_error": "In our tests its isomer shifts missed 16 measured ones by 0.5 mm/s on average, and its quadrupole couplings missed 83 measured ones of various elements, three of them Sb's, by 10% in the median."}, "notes": ["The parameters are for atoms at rest. Velocities are for the γ ray of 37.13 keV. They are calculated without the U, on the structure and in the magnetic order that r²SCAN+U gave. The coupling is eQVzz, for the ground level's tabulated quadrupole moment Q of −543 mb (Stone, IAEA, INDC(NDS)-0833, 2021).", "The hyperfine field rests on the calculated magnetic order, leaves out its orbital and dipolar parts, and isn't given as a value. At Sb in Pd₂MnSb it was 15% too large (Phys. Rev. C 13, OSTI 7362589).", "The isomer shift is against InSb, from the density at the nucleus by a straight line that is fitted to the measured shifts of 16 sites. In our tests that line put InSb itself at +0.47 mm/s, and not at zero. How well it ranks similar crystals hasn't been tested.", "Spin–orbit coupling is left out, which can move the gradients at and beside Pb and Sb. In our tests it moved some heavy elements' by next to nothing, and Bi's in Bi₂Se₃ by over half.", "The gradients are those of the magnetic state, whose order, uneven filling of the orbitals or slight distortion can give a site a gradient or an asymmetry that the structure's symmetry forbids.", "The remaining notes are on the crystal's structure and ground state.", "In our tests on oxides, the gap in r²SCAN with a U missed measured ones by 0.5 eV on average, and was about as often too wide as too narrow.", "r²SCAN+U can choose the wrong magnetic order, or give one to a crystal that really has none."], "caution": "The crystal's structure or ground state is in some doubt; see the notes after the results.", "structure": {"cell": {"a": 5.177, "c": 17.758}, "sites": [["Pb", "3a", 0, 0, 0], ["Co", "3a", 0, 0, 0.1741], ["Co", "3a", 0, 0, 0.8242], ["Sb", "3a", 0, 0, 0.5064], ["O", "9b", 0.006, 0.6798, 0.2292], ["O", "9b", 0.0126, 0.3689, 0.7798]], "relaxed_in": "r²SCAN+U (U = 2.3 eV on Co)", "starting_structure": "a calculated one from the Alexandria database"}, "values": {"sites": {"Sb": {"isomer_shift_mm_per_s": 6.45, "quadrupole_coupling_mm_per_s": -3.36, "Vzz_1e21_V_per_m2": 7.66, "asymmetry": 0.0, "Vzz_axis": "along c", "contact_hyperfine_field_T": null}}}, "ground_state": {"method": "r²SCAN+U", "program": "dft", "energy_above_hull_meV_per_atom": 64, "magnetic_order": "antiferromagnetic"}, "notes_on_the_results": {"notes": ["At Sb the calculation gives a contact hyperfine field of size 2.4 T.", "By Löwdin's projections, Sb's valence shell holds 1.06 s and 1.79 p electrons, of which the p orbital along the axis of Vzz holds 0.57 electrons, and the two across it 0.61 each on average. These counts move charge from anions to cations, so they compare only between sites with like neighbours, and to about 0.03 electron. In our tests an imbalance of under 0.2 electron followed the gradient poorly. In a few test crystals an s electron was worth about −19 mm/s of shift, and a p electron +1.", "The remaining notes are on the crystal's structure and ground state.", "The electrons with a U may settle in several states, and this is the lowest that a search found in this cell."]}, "run_times": {"this_property": ["r²SCAN single point, 3 runs (40 atoms, spin-polarised): from 1.7 min (18 k-points) to 7.7 min (84 k-points) on 16 vCPUs (Intel Xeon), summing to 16 min.", "r²SCAN single point with electric field gradients (40 atoms, 84 k-points, spin-polarised): 6.3 min on 16 vCPUs (Intel Xeon).", "Together these used 6.0 vCPU-hours."]}}